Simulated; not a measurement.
{"formula": "(NH4)2NbOF5", "space_group": "C2/c", "property": "band gap", "method": {"name": "HSE06, without phonons or spin–orbit coupling, but for the values that name the coupling", "program": "dft", "known_error": "In our tests on crystals of molecules or rare-gas atoms, HSE06's gap was 2 to 4.6 eV narrower than our G₀W₀'s and 3.8 narrower than one measured band gap, though 0.3 above one edge of absorption."}, "notes": ["Coordinates of k are in the reciprocal axes of the conventional cell."], "structure": {"cell": {"a": 20.089, "b": 5.881, "c": 14.172, "beta": 134.69}, "sites": [["N", "8f", 0.1202, 0.2452, 0.3026], ["N", "8f", 0.1391, 0.2527, 0.6694], ["H", "8f", 0.0594, 0.1533, 0.2356], ["H", "8f", 0.0899, 0.3382, 0.5815], ["H", "8f", 0.1067, 0.4119, 0.3074], ["H", "8f", 0.1261, 0.2713, 0.7279], ["H", "8f", 0.1377, 0.082, 0.6517], ["H", "8f", 0.1518, 0.2428, 0.2686], ["H", "8f", 0.1639, 0.1717, 0.3946], ["H", "8f", 0.2048, 0.3112, 0.7188], ["Nb", "8f", 0.1237, 0.2513, 0.9741], ["O", "8f", 0.105, 0.2861, 0.8342], ["F", "8f", 0.0316, 0.0146, 0.9105], ["F", "8f", 0.0358, 0.4773, 0.9346], ["F", "8f", 0.1615, 0.2086, 0.1572], ["F", "8f", 0.213, 0.0018, 0.0517], ["F", "8f", 0.2207, 0.4785, 0.0816]], "relaxed_in": "r²SCAN+rVV10", "starting_structure": "a measured one from the Crystallography Open Database"}, "values": {"band_gap_eV": 6.36, "gap_type": "direct", "valence_top_at": "zone-boundary point k = (1, 0, 0)", "conduction_bottom_at": "zone-boundary point k = (1, 0, 0)", "least_direct_gap_eV": 6.36, "band_gap_with_spin_orbit_eV": 6.36}, "ground_state": {"method": "r²SCAN+rVV10", "program": "dft", "energy_above_hull_meV_per_atom": 0, "band_gap_eV": 5.08, "magnetic_order": "none"}, "notes_on_the_results": {"notes": ["The valence bands are as high at Γ, to within 0.01 eV.", "Spin–orbit coupling doesn't change the gap in r²SCAN on this structure, and so is taken not to change HSE06's.", "The remaining notes are on the crystal's structure and ground state.", "The crystal's relaxation began in space group Cc with 68 atoms in the primitive cell, and ended within 0.03 Å of the higher symmetry of space group C2/c."]}, "run_times": {"this_property": ["HSE06 single point with band energies (68 atoms, 16 k-points, bands at 4 k-points): 1.7 min on 16 vCPUs (Intel Xeon).", "r²SCAN single point, 2 runs (68 atoms): 20 s (24 k-points) and 45 s (81 k-points) on 16 vCPUs (Intel Xeon).", "r²SCAN single point with band energies, 2 runs (68 atoms, 24 k-points): 43 s (bands at 31 k-points) and 85 s (bands at 61 k-points) on 16 vCPUs (Intel Xeon).", "r²SCAN+SOC single point with band energies (68 atoms, 24 k-points, with a search for the band edges over many further k-points): 1.9 min on 16 vCPUs (Intel Xeon).", "Together these used 1.8 vCPU-hours.", "Of these, the runs added for a study of the band edges with spin–orbit coupling (methods run: r²SCAN, r²SCAN+SOC) used 82 vCPU-minutes.", "A calculation may also rest on runs that weren't added for it."]}}